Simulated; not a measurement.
{"formula": "Sr2GaNbO6", "space_group": "I4/m", "property": "doping limits", "method": {"name": "r²SCAN supercells of the charged native defects, at one k-point, relaxed in VASP, given their energies by single points in our DFT code, corrected for their size, and set against HSE06's band edges", "program": "VASP 6.6.1 for the supercells' structures, with our DFT code for their energies, our DFT code for the band edges and the permittivity, and pydefect 0.10.1 for the correction", "known_error": "Where two crystals' limits differed by 0.75 eV or more, the one with the lower value had reached the higher measured carrier density in 26 of 26 p-type pairs, mostly against three oxides, and 36 of 47 n-type ones, and in wide gaps the limits can be too hopeful by 0.7 eV or more. Those tests had VASP's energies for the supercells, and not our DFT code's. The cells weren't relaxed again in our DFT code, which would usually change the energies only slightly."}, "notes": ["The limits are from vacancies of Sr, Ga, Nb and O; interstitial Sr, Ga, Nb and O; the antisites O on Sr, O on Ga, O on Nb, Sr on O, Ga on O, Ga on Sr, Nb on O, Nb on Sr, Nb on Ga, Sr on Ga, Sr on Nb and Ga on Nb. Net charges are in brackets, with any spin. With its electrons paired, each is taken at its usual charges, or, if it has none, at growing charges of both signs, up to one that is too great for it, and beyond 4 only as far as its ions' full charges lead. Unpaired electrons are tried where one of those states has a level for them. A listed state needn't be the defect's stable one anywhere in the gap, and at a high charge may include carriers that the host traps beside it. The supercell has 60 atoms, and its images lie 9.6 Å apart. There, at one mean-value k-point, away from Γ, VASP relaxed 153 defect structures with PBEsol, and then, with r²SCAN, each defect's best at each charge that it held. A relaxation stops, often at its first step in the second functional, once it is predicted to gain under 4 meV more in the first or 8 meV in the second, and that gain is counted. One that runs out of steps may have up to 50 meV left. The size correction (after Kumagai and Oba) uses a static permittivity of 28 to 31 by axis.", "A limit is the Fermi level at which the first of these native defects costs nothing, and says nothing of whether a dopant dissolves or is shallow.", "Aligned by the mean electrostatic potential, HSE06's valence-band top lies 0.75 eV below r²SCAN's, and its conduction-band bottom 0.35 eV above r²SCAN's, whose gap is 3.86 eV with the supercell's settings. HSE06 can make a gap this wide too narrow, and both limits too hopeful. In our tests the limits were up to 0.7 eV too hopeful in main-group oxides and nitrides, and the gaps fell shortest in salts, while those of titanates and a tantalate were about right. The chemical potentials are bounded by the crystal's competing phases, calculated in our DFT code with r²SCAN at 0 K, and by O₂ at 1000 K and 1 bar, with free energies from CODATA and the NIST-JANAF tables. Any lower form of its own formula is ignored.", "The remaining notes are on the crystal's structure and ground state.", "In a wide-gap oxide of Ti, V, Nb, Ta, Mo or W, the gap in r²SCAN is typically 0 to 15% below the measured edge of absorption, by our tests."], "structure": {"cell": {"a": 5.562, "c": 7.929}, "sites": [["Sr", "4d", 0, 0.5, 0.25], ["Ga", "2a", 0, 0, 0], ["Nb", "2b", 0, 0, 0.5], ["O", "4e", 0, 0, 0.2501], ["O", "8h", 0.2218, 0.2779, 0]], "relaxed_in": "r²SCAN", "starting_structure": "a calculated one from the Materials Cloud three-dimensional crystals database, as copied in the data set Massive Atomic Diversity"}, "values": {"host_band_gap_eV": 4.96, "p_type_limit_above_valence_band_eV": 1.67, "n_type_limit_below_conduction_band_eV": 0.8, "growth_for_these_limits": "the best for each doping"}, "ground_state": {"method": "r²SCAN", "program": "our DFT code", "energy_above_hull_meV_per_atom": 0, "magnetic_order": "none"}, "notes_on_the_results": {"notes": ["The formation energies and limits are from single points in our DFT code with r²SCAN, at the same k-point, on the structures that VASP relaxed in that functional. The elements' energies are our DFT code's too, as the chemical potentials are. The structures, the spins and the orbitals that decide which states count are VASP's. So are r²SCAN's own gap and band edges above.", "p-type limit: 1.67 eV, counted from the valence-band top into the gap. With the Fermi level there, Nb on Ga (2+) costs nothing. This is in the growth that favours p-type doping most, with chemical potentials, counted from the elements at 0 K, of −4.94 eV for Sr, −4.01 eV for Ga, −9.27 eV for Nb and −1.10 eV for O, in equilibrium with O₂ gas at 1000 K and 1 bar, solid Sr₃Ga₄O₉ from the Materials Project and solid Sr₄GaNbO₈ (structure by analogy). The limit depends on how stable solid Sr₄GaNbO₈ really is, for which only a predicted structure was used.", "In that growth, with the Fermi level at the valence-band top, the formation energies, in the order in which the donors would pin it, are −3.34 eV for Nb on Ga (2+), −2.26 eV for the O vacancy (2+), an uncertain amount for Ga on O (5+), −0.35 eV for Nb on Sr (3+), an uncertain amount for interstitial Nb (5+), 0.31 eV for interstitial Ga (3+), an uncertain amount for Nb on O (7+), an uncertain amount for Nb on O (6+, spin 1/2), 1.38 eV for Ga on O (4+, spin 1/2), 0.65 eV for Nb on Ga (+, spin 1/2), 2.98 eV for interstitial Nb (4+, spin 1/2), an uncertain amount for Nb on O (5+), 2.78 eV for Ga on O (3+), 3.58 eV for interstitial Sr (3+, spin 1/2), 1.36 eV for the O vacancy (+, spin 1/2), 4.42 eV for Sr on O (3+, spin 1/2), 3.03 eV for Nb on Sr (2+, spin 1/2), an uncertain amount for Nb on O (4+, spin 1/2), 3.35 eV for interstitial Sr (2+), 3.82 eV for interstitial Ga (2+, spin 1/2), 6.42 eV for O on Nb (3+, spin 2), 6.20 eV for Ga on O (2+, spin 1/2), 6.21 eV for O on Nb (2+, spin 3/2), 9.90 eV for Nb on O (3+), 8.66 eV for Sr on O (2+), 6.03 eV for O on Ga (+), 12.60 eV for Nb on O (2+, spin 1/2), 7.40 eV for O on Nb (+, spin 1), 7.57 eV for interstitial Ga (+), 9.29 eV for Ga on O (+), 12.19 eV for Sr on O (+, spin 1/2) and 16.42 eV for Nb on O (+). Where an amount is called uncertain, the potentials at the distant atoms, on which its correction for the supercell's size is aligned, disagree among themselves. The energy of Ga on Sr (+) isn't given, since its structure may not be the lowest. Where a defect costs more at a greater charge, by these energies it never takes that charge with the Fermi level in the gap. For Sr on O (4+), a lower form of Nb on O (3+) and a lower form of Nb on O (7+) there is only a rough estimate from PBEsol, by which each would pin the Fermi level later. Nb on Ga (2+) has 6 O at 1.99 Å, where Ga had 6 O at 1.98 Å.", "n-type limit: 0.80 eV, counted from the conduction-band bottom into the gap. With the Fermi level there, Ga on Nb (2−) costs nothing. This is in the growth that favours n-type doping most, with chemical potentials, counted from the elements at 0 K, of −2.40 eV for Sr, 0.00 eV for Ga, −1.85 eV for Nb and −3.85 eV for O, in equilibrium with elemental Ga, solid Sr₅Nb₄O₁₅ from the Materials Project and solid SrGa₄ from the Materials Project.", "In that growth, with the Fermi level at the conduction-band bottom, the formation energies, in the order in which the acceptors would pin it, are −1.60 eV for Ga on Nb (2−), −1.82 eV for the Ga vacancy (3−), −0.97 eV for the Sr vacancy (2−), −1.84 eV for the Nb vacancy (5−), 0.08 eV for Sr on Nb (3−), an uncertain amount for O on Sr (4−), 1.55 eV for the Nb vacancy (4−, spin 1/2), 1.15 eV for interstitial O (2−), 2.05 eV for O on Sr (3−, spin 1/2), 3.78 eV for O on Nb (5−), 3.21 eV for O on Ga (3−), 1.45 eV for Ga on Sr (−), 1.49 eV for Sr on Ga (−), 6.06 eV for O on Nb (4−, spin 1/2), 5.03 eV for Ga on O (3−), 4.10 eV for O on Sr (2−), 2.28 eV for Ga on Nb (−, spin 1/2), 4.58 eV for Sr on Nb (2−, spin 1/2), 5.43 eV for Ga on O (2−, spin 1/2), 8.92 eV for O on Nb (3−), 9.98 eV for Nb on O (3−), 6.73 eV for O on Ga (2−, spin 1/2), 3.48 eV for interstitial O (−, spin 1/2), 8.72 eV for Nb on O (2−, spin 1/2), 11.27 eV for Sr on O (2−), 5.82 eV for Ga on O (−), 11.68 eV for O on Nb (2−, spin 1/2), 7.76 eV for O on Sr (−, spin 1/2), 8.99 eV for Nb on O (−), 10.13 eV for O on Ga (−), 10.54 eV for Sr on O (−, spin 1/2) and 15.13 eV for O on Nb (−, spin 1). Where an amount is called uncertain, the potentials at the distant atoms, on which its correction for the supercell's size is aligned, disagree among themselves. Where a defect costs more at a greater charge, by these energies it never takes that charge with the Fermi level in the gap. For O on Ga (5−) and O on Nb (7−) there is only a rough estimate from PBEsol, by which each would pin the Fermi level later. Ga on Nb (2−) has 6 O at 2.00 Å, where Nb had 6 O at 1.98 Å.", "O on Sr (2+), O on Sr (+), O on Ga (3+) and O on Ga (2+) are left out, since each doesn't hold that charge here, and takes electrons from the valence band or from distant atoms. Sr on O (4−), Sr on O (3−), Ga on Nb (4−) and Ga on Nb (3−) are left out, since each doesn't hold that charge here, and gives electrons to the conduction band or to distant atoms. Whether a defect holds a charge was tested only in PBEsol or r²SCAN, so a state that is left out might be held with the Fermi level between r²SCAN's band edge and HSE06's. A hole or an electron in a wide orbital that is made of a band's own states is taken to move with that band's edge from r²SCAN to HSE06. The formation energies above include that change, which is 0.75 eV for interstitial Sr (3+, spin 1/2), 0.75 eV for O on Nb (3+, spin 2), 0.69 eV for Sr on O (2−), 0.75 eV for Sr on Nb (2−, spin 1/2), 0.69 eV for Nb on O (3−) and 0.35 eV for Nb on O (2−, spin 1/2)."]}, "run_times": {"this_property": ["Our DFT code, r²SCAN single point, 67 runs: from 7 s (10 atoms, 4×4×4 k-mesh) to 1.7 min (60 atoms, 1 k-point, spin-polarised, charged cell) on 4 vCPUs, summing to 50 min.", "Our DFT code, HSE06 single point with band energies (10 atoms, 4×4×4 k-mesh, bands at 4 k-points): 27 s on 16 vCPUs (AMD EPYC).", "Our DFT code, r²SCAN single point with band energies (10 atoms, 6×6×6 k-mesh, bands at 4 k-points): 10 s on 4 vCPUs (AMD EPYC).", "Our DFT code, r²SCAN DFPT Γ-point phonons, permittivity and Born charges with their ground state (10 atoms, 4×4×4 k-mesh, further k-points of its own for the field's response): 14 s on 16 vCPUs (AMD EPYC).", "pydefect, finite-size charge corrections, 223 runs: 1 to 4 s each on 4 vCPUs, summing to 7.9 min.", "Its runs, timed or not, include those on the perfect crystal, and any on an element, but not those behind its hull of competing phases."]}}